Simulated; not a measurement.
{"material": "amorphous SiO₂/largely crystalline HfO₂ with an oxide layer of 50% Ge and 50% Lu, at 10.9×10¹⁴ cations/cm²", "family": "thinner and thicker dipole layers between amorphous silica and largely crystalline hafnia", "design": {"dopant": "Ge", "codopant": "Lu", "share": 50, "cations": 12}, "added_cations_1e14_per_cm2": {"Ge": 5.44, "Lu": 5.44}, "method": "Learned potentials made this structure. NEP89 quenched the two films, and PET-MAD relaxed them, and then, with every mass set to 25 u, melted the middle of the stack at 5000 K, held it at 3200 K for 4.5 ps, cooled it to 1400 K in 9 ps and then to 100 K, and relaxed it. r²SCAN at 500 eV (PAW, Γ point, dipole correction) then relaxed it for up to 12 steps, towards 0.12 eV/Å. Atoms tagged 0 stayed where the potentials put them, and those tagged 2 moved as one body. The undoped stacks' and crystalline oxides' values were calculated beforehand in the DFT code, with the same PAW files. A threshold shift is the vacuum step of a blank, which is the same stack with a layer of HfO₂, less this stack's. The blank's layer has as many cations as this one. What HSE06 adds to the blank is taken from a blank with eight. No cell was tested for whether bonds still join the silica to the hafnia.", "check_against_measurements": "At this dose the method failed its check. With La, Al and Y, mean shifts from the blank were 0.37 V off, where predicting no shift gives 0.29, though the three came out in the measured order. From the stack with no layer, which wasn't the check's zero, they were 0.20 V off. The measured values were interpolated or scaled from other doses, and the other elements and quantities are unchecked at this one. No measured shift was compared for Ge. No measured shift was compared for Lu.", "limits": "There is no silicon channel, gate metal or fixed charge, and the layer was put at the interface by hand. The potentials have no explicit long-range electrostatics. PET-MAD's energies favour large dipoles more than r²SCAN's do, so it probably exaggerates differences between layers. The slab's free faces can set its gap. The melt's height is fixed by an assumed volume for each oxide, which the added thickness mostly repeats.", "note": "This is one small glass. Its step scatters from glass to glass by 0.6 to 1.2 V, depending on the layer, so only the mean of many is a prediction. A state's shares are as the DFT code divides it among the atoms, and another division would give other shares.", "zero_of_the_shifts": "The blank only adds HfO₂ to HfO₂, which should shift nothing, yet its vacuum step lies 0.41 ± 0.05 V from that of the stack with no layer, for an unknown cause. So the zero of these shifts is unsure by about that much, and those from the blank were mostly more negative than the measured ones. This layer's mean shift is negative from the blank and positive from the stack with no layer, so the calculation doesn't show which way it moves a threshold.", "threshold_shift_of_all_cells_V": {"mean": -0.181, "standard_error": 0.082, "cells": 127, "mean_from_the_stack_with_no_layer": 0.219}, "r2SCAN": {"vacuum_step_hafnia_less_silica_eV": -0.152, "slab_gap_eV": 3.635, "highest_filled_state_shares": {"O": 0.93, "Si": 0.0, "Hf": 0.03, "Lu": 0.04, "Ge": 0.0}, "lowest_empty_state_shares": {"O": 0.65, "Si": 0.12, "Hf": 0.03, "Lu": 0.04, "Ge": 0.16}, "threshold_shift_V": -1.624, "largest_force_left_eV_per_angstrom": 0.084, "dopants": {"Ge": {"effective_coordination_number": 4.01, "oxygen_bond_angstrom": 1.753, "share_of_its_oxygens_on_Si": 0.62, "share_of_its_oxygens_on_Hf": 0.33}, "Lu": {"effective_coordination_number": 5.43, "oxygen_bond_angstrom": 2.236, "share_of_its_oxygens_on_Si": 0.33, "share_of_its_oxygens_on_Hf": 0.67}}, "Si_O_Si_bridges": 36, "oxygens_on_one_Si": 25, "O_O_bonds": 0}, "structure_from_the_learned_potentials": {"cell_angstrom": [10.5, 10.5, 30.0], "elements": "O Si O Si O O O O O O Si O Si O O O O Si O Si O O O Si O O Si O O O O Si Si Si O O Si O Si O O O O O O O Si Si Si O Si O Si Si O Si O O O O Si O Si Si O O O O O O Si O O Hf O O O O O O O Hf O O Hf O O Hf Hf Hf Hf O O O O O Hf O O O O O Hf O Hf Hf Hf O Hf O Hf Hf O O O Hf O Hf Hf O O O O Hf O O O O O O Hf O O Hf O O Hf O O Hf Hf O O O Lu Ge O O O O O O O O O Lu O O O Ge Ge Ge Lu Ge Lu O O O O O O Ge O Lu Lu O O", "tags": "100011000101101101011011100110011111000111001110001001111000010000000100112112122211122211122211212112212121122112112112212212222112221121122211111111111111111111111111111111111", "positions_angstrom": [[1.097, 3.623, 9.745], [8.499, 0.38, 6.304], [6.005, 5.307, 7.897], [9.253, 5.872, 6.839], [0.588, 4.684, 12.151], [7.058, 3.852, 9.798], [2.183, 1.842, 8.085], [8.112, 10.235, 7.747], [0.698, 2.908, 6.165], [6.326, 8.895, 8.978], [9.8, 2.844, 7.012], [2.301, 5.804, 10.645], [0.987, 2.081, 9.222], [5.594, 0.103, 7.278], [6.215, 6.316, 10.936], [7.492, 5.173, 12.616], [1.512, 9.627, 7.754], [8.425, 9.222, 11.821], [10.091, 1.973, 8.348], [9.357, 7.189, 9.694], [4.497, 3.924, 9.807], [7.318, 10.379, 5.292], [6.466, 0.959, 9.644], [5.703, 6.0, 12.57], [5.349, 1.876, 11.822], [7.854, 5.862, 6.007], [1.434, 7.113, 5.99], [9.878, 1.862, 12.926], [2.87, 8.159, 9.71], [1.994, 0.681, 5.725], [9.397, 4.352, 7.378], [3.37, 7.873, 13.204], [9.799, 2.558, 14.393], [1.7, 4.334, 11.06], [1.565, 0.198, 13.387], [9.919, 9.799, 11.846], [5.011, 2.874, 6.089], [5.503, 6.865, 5.789], [4.252, 7.87, 5.797], [9.112, 5.724, 10.362], [2.086, 8.046, 12.184], [1.002, 1.119, 10.543], [9.069, 6.907, 8.103], [4.816, 9.271, 5.081], [0.388, 7.586, 10.076], [4.339, 7.004, 12.216], [4.976, 1.827, 16.209], [2.5, 8.381, 8.145], [2.096, 2.129, 6.481], [8.59, 2.023, 6.282], [1.812, 7.336, 10.759], [5.71, 4.23, 5.508], [5.738, 3.947, 8.773], [0.416, 5.128, 13.709], [10.206, 6.564, 13.808], [5.96, 0.517, 11.139], [5.014, 4.529, 12.634], [1.685, 7.072, 7.61], [0.053, 6.23, 5.871], [9.991, 10.393, 5.998], [1.025, 9.971, 6.224], [2.82, 7.226, 14.621], [6.66, 10.376, 8.46], [6.28, 5.552, 6.296], [3.852, 8.416, 7.264], [5.303, 1.534, 5.207], [3.381, 3.003, 6.055], [5.571, 2.79, 7.634], [1.128, 8.597, 5.395], [9.689, 4.163, 14.226], [5.718, 0.02, 5.655], [2.946, 6.941, 5.304], [6.067, 3.051, 20.146], [8.048, 9.08, 19.52], [6.397, 9.193, 23.099], [9.86, 4.655, 19.365], [7.681, 3.358, 17.729], [6.395, 3.946, 23.1], [1.312, 7.614, 19.951], [8.148, 3.62, 24.911], [8.147, 8.872, 24.912], [4.645, 5.061, 23.394], [7.887, 7.87, 15.65], [5.86, 2.991, 15.488], [9.961, 0.942, 20.799], [9.896, 9.195, 23.096], [1.154, 1.178, 24.859], [8.146, 10.309, 23.386], [2.118, 3.579, 16.15], [2.806, 1.094, 20.673], [1.261, 3.947, 19.408], [9.899, 1.22, 22.905], [4.648, 1.178, 24.858], [2.894, 3.948, 23.101], [2.973, 10.38, 19.073], [1.213, 10.426, 21.305], [4.648, 10.308, 23.387], [4.677, 0.444, 21.204], [1.144, 3.618, 24.919], [0.681, 2.234, 15.226], [0.649, 10.001, 16.513], [6.396, 6.471, 22.909], [2.896, 7.724, 24.49], [7.982, 5.248, 21.208], [2.896, 2.471, 24.486], [8.241, 6.502, 14.236], [9.897, 2.474, 24.487], [4.647, 5.332, 21.264], [1.798, 0.455, 15.362], [1.142, 8.871, 24.913], [1.146, 5.059, 23.393], [4.676, 3.858, 18.985], [8.454, 2.295, 20.511], [2.899, 1.224, 22.899], [8.123, 10.423, 21.287], [7.95, 3.985, 19.614], [4.642, 3.618, 24.914], [6.149, 6.72, 20.727], [2.888, 6.692, 20.864], [9.9, 3.943, 23.1], [8.139, 1.181, 24.856], [1.252, 5.234, 21.216], [1.152, 6.431, 24.863], [1.145, 10.311, 23.385], [3.067, 5.427, 19.206], [2.901, 6.474, 22.906], [2.895, 9.199, 23.104], [9.896, 6.47, 22.909], [8.148, 6.43, 24.864], [9.866, 10.114, 19.284], [6.532, 1.231, 20.784], [6.395, 1.221, 22.9], [4.648, 8.868, 24.912], [6.397, 7.722, 24.491], [6.656, 0.163, 19.112], [2.801, 7.677, 17.352], [9.897, 7.726, 24.488], [6.293, 5.424, 19.011], [8.905, 7.468, 18.579], [6.394, 2.473, 24.484], [8.148, 5.06, 23.391], [4.647, 6.428, 24.868], [0.87, 2.292, 20.437], [6.131, 6.794, 13.909], [9.848, 6.526, 20.582], [7.459, 3.459, 16.031], [4.895, 9.828, 11.194], [5.682, 0.354, 16.084], [3.26, 9.894, 16.321], [2.761, 3.293, 11.734], [3.255, 2.98, 20.036], [7.996, 8.345, 13.101], [1.205, 5.181, 17.334], [5.293, 8.107, 16.365], [1.584, 2.733, 17.826], [1.213, 9.269, 18.457], [7.666, 5.199, 15.761], [1.706, 4.749, 14.563], [6.325, 8.167, 18.806], [3.642, 8.287, 15.781], [2.719, 5.967, 17.547], [4.481, 3.343, 11.492], [4.955, 9.83, 18.095], [7.585, 5.133, 10.863], [5.056, 8.04, 10.218], [8.429, 8.281, 10.458], [3.813, 4.712, 16.912], [7.93, 7.806, 21.002], [7.32, 10.45, 11.884], [4.257, 9.048, 13.928], [3.406, 1.986, 15.599], [0.426, 0.662, 12.167], [8.459, 2.224, 15.228], [6.376, 9.056, 14.679], [7.212, 6.812, 17.391], [4.478, 7.848, 20.664], [4.816, 2.199, 17.797]]}, "structure_after_r2SCAN": {"cell_angstrom": [10.5, 10.5, 30.0], "elements": "O Si O Si O O O O O O Si O Si O O O O Si O Si O O O Si O O Si O O O O Si Si Si O O Si O Si O O O O O O O Si Si Si O Si O Si Si O Si O O O O Si O Si Si O O O O O O Si O O Hf O O O O O O O Hf O O Hf O O Hf Hf Hf Hf O O O O O Hf O O O O O Hf O Hf Hf Hf O Hf O Hf Hf O O O Hf O Hf Hf O O O O Hf O O O O O O Hf O O Hf O O Hf O O Hf Hf O O O Lu Ge O O O O O O O O O Lu O O O Ge Ge Ge Lu Ge Lu O O O O O O Ge O Lu Lu O O", "tags": "100011000101101101011011100110011111000111001110001001111000010000000100112112122211122211122211212112212121122112112112212212222112221121122211111111111111111111111111111111111", "positions_angstrom": [[1.052, 3.564, 9.757], [8.499, 0.38, 6.304], [6.005, 5.307, 7.897], [9.253, 5.872, 6.839], [0.628, 4.844, 12.062], [7.078, 3.807, 9.745], [2.183, 1.842, 8.085], [8.112, 10.235, 7.747], [0.698, 2.908, 6.165], [6.332, 8.884, 8.948], [9.8, 2.844, 7.012], [2.351, 5.747, 10.468], [0.988, 2.035, 9.215], [5.594, 0.103, 7.278], [6.228, 6.23, 10.88], [7.488, 5.095, 12.564], [1.512, 9.627, 7.754], [8.439, 9.172, 11.824], [10.091, 1.973, 8.348], [9.361, 7.159, 9.692], [4.507, 3.887, 9.808], [7.318, 10.379, 5.292], [6.451, 0.947, 9.64], [5.717, 5.9, 12.521], [5.342, 1.818, 11.815], [7.854, 5.862, 6.007], [1.434, 7.113, 5.99], [9.96, 1.847, 12.69], [2.881, 8.155, 9.698], [1.994, 0.681, 5.725], [9.397, 4.352, 7.378], [3.352, 7.712, 13.141], [9.784, 2.46, 14.188], [1.711, 4.33, 11.008], [1.593, 0.068, 13.312], [9.956, 9.684, 11.84], [5.011, 2.874, 6.089], [5.503, 6.865, 5.789], [4.252, 7.87, 5.797], [9.129, 5.681, 10.323], [2.068, 7.91, 12.137], [1.06, 0.988, 10.454], [9.069, 6.907, 8.103], [4.816, 9.271, 5.081], [0.4, 7.542, 10.03], [4.333, 6.875, 12.141], [4.888, 1.585, 16.122], [2.5, 8.381, 8.145], [2.096, 2.129, 6.481], [8.59, 2.023, 6.282], [1.827, 7.26, 10.688], [5.71, 4.23, 5.508], [5.738, 3.947, 8.773], [0.427, 5.082, 13.664], [10.214, 6.501, 13.902], [6.01, 0.48, 11.149], [5.023, 4.438, 12.623], [1.685, 7.072, 7.61], [0.053, 6.23, 5.871], [9.991, 10.393, 5.998], [1.025, 9.971, 6.224], [2.788, 6.998, 14.51], [6.66, 10.376, 8.46], [6.28, 5.552, 6.296], [3.852, 8.416, 7.264], [5.303, 1.534, 5.207], [3.381, 3.003, 6.055], [5.571, 2.79, 7.634], [1.128, 8.597, 5.395], [9.702, 4.07, 14.075], [5.718, 0.02, 5.655], [2.946, 6.941, 5.304], [5.902, 2.695, 19.996], [7.84, 8.702, 19.385], [6.182, 8.759, 22.9], [9.684, 4.279, 19.185], [7.66, 3.002, 17.503], [6.179, 3.512, 22.901], [1.093, 7.242, 19.777], [7.932, 3.186, 24.712], [7.931, 8.437, 24.713], [4.429, 4.626, 23.195], [7.796, 7.681, 15.65], [5.772, 2.722, 15.348], [9.75, 0.552, 20.609], [9.68, 8.76, 22.897], [0.938, 0.744, 24.66], [7.93, 9.875, 23.187], [2.094, 3.341, 15.971], [2.591, 0.733, 20.508], [1.077, 3.568, 19.222], [9.683, 0.785, 22.706], [4.432, 0.744, 24.659], [2.678, 3.513, 22.902], [2.744, 10.033, 18.91], [0.998, 10.035, 21.102], [4.432, 9.874, 23.188], [4.48, 0.054, 20.96], [0.928, 3.184, 24.72], [0.599, 2.044, 15.072], [0.522, 9.696, 16.348], [6.181, 6.036, 22.71], [2.68, 7.29, 24.292], [7.778, 4.852, 21.008], [2.68, 2.037, 24.287], [8.23, 6.392, 14.228], [9.681, 2.039, 24.288], [4.448, 4.889, 21.004], [1.691, 0.246, 15.31], [0.926, 8.437, 24.714], [0.93, 4.624, 23.194], [4.476, 3.592, 18.955], [8.26, 1.903, 20.311], [2.683, 0.79, 22.7], [7.913, 10.032, 21.097], [7.781, 3.591, 19.411], [4.426, 3.184, 24.716], [5.972, 6.34, 20.573], [2.665, 6.324, 20.695], [9.684, 3.509, 22.901], [7.923, 0.747, 24.657], [1.054, 4.836, 21.027], [0.937, 5.996, 24.664], [0.929, 9.876, 23.186], [2.833, 5.098, 19.036], [2.685, 6.04, 22.707], [2.679, 8.764, 22.905], [9.68, 6.036, 22.71], [7.932, 5.996, 24.665], [9.638, 9.728, 19.09], [6.337, 0.866, 20.602], [6.179, 0.786, 22.701], [4.432, 8.434, 24.713], [6.181, 7.288, 24.292], [6.507, -0.185, 18.922], [2.668, 7.405, 17.241], [9.681, 7.292, 24.289], [6.136, 5.051, 18.825], [8.665, 7.066, 18.452], [6.178, 2.039, 24.285], [7.932, 4.626, 23.192], [4.431, 5.993, 24.669], [0.653, 1.878, 20.165], [6.121, 6.709, 13.848], [9.64, 6.128, 20.399], [7.378, 3.211, 15.829], [4.99, 9.753, 11.23], [5.596, 0.114, 16.011], [3.164, 9.662, 16.238], [2.74, 3.271, 11.698], [3.037, 2.626, 19.921], [7.972, 8.293, 13.086], [1.039, 4.904, 17.104], [5.179, 7.858, 16.303], [1.518, 2.44, 17.604], [0.998, 8.918, 18.317], [7.562, 4.968, 15.607], [1.73, 4.568, 14.415], [6.083, 7.783, 18.764], [3.536, 8.053, 15.712], [2.539, 5.687, 17.387], [4.465, 3.275, 11.485], [4.75, 9.503, 18.052], [7.614, 5.072, 10.823], [5.092, 7.99, 10.209], [8.421, 8.233, 10.453], [3.717, 4.511, 16.762], [7.745, 7.426, 20.874], [7.411, 10.459, 11.83], [4.201, 8.879, 13.883], [3.35, 1.73, 15.454], [0.481, 0.553, 12.082], [8.387, 2.084, 14.897], [6.302, 8.908, 14.678], [6.967, 6.49, 17.264], [4.275, 7.448, 20.596], [4.676, 1.977, 17.685]]}, "run_times": ["melt and quench of 2 cells with the learned potential PET-MAD, 64 runs (177 atoms): 4,263 to 6,006 s each on 4 vCPUs (AMD EPYC).", "r²SCAN relaxation, 127 runs (177 atoms): 154 to 1,325 s each on 16 vCPUs (AMD EPYC, Intel Xeon).", "HSE06 single point, 4 runs (177 atoms): 616 to 988 s each on 16 vCPUs (AMD EPYC, Intel Xeon).", "r²SCAN relaxation (177 atoms): 655 s on 16 vCPUs (Intel Xeon)."]}